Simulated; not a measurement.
{"property": "migration barrier of a dopant or an impurity", "host": "InGaZnO4", "host_structure": "ordered crystalline", "guest": "Ag", "defect": "interstitial Ag", "charge": 1, "unpaired_electrons": 0, "choice_of_charge": "A rough first look in r²SCAN tried the charges +2, +1 and 0, and set aside 0, for which it had no lowest form that held its carriers. This one was taken as the lowest of the rest over part of the gap. It needn't be the stable one at a given Fermi level.", "definition": "The highest point of the lowest path that was found on which the guest can travel without end in at least one direction, counted from the defect's lowest form (a form is a relaxed local minimum), at a fixed charge and spin. As for diffusion in equilibrium, the path needn't pass through that form, though a guest that starts there has to get out of it first. The guest may take a host atom's site while that atom stays beside it (within 3.3 Å for the lowest form, unless the path has a lower one, and about 4.6 Å on the way, or 0.3 Å more in the larger cell). It leaves out the energy to form the defect, and any trapping at others.", "method": "Plane-wave PAW DFT in our DFT code, on the host's r²SCAN lattice, with the supercell fixed and all atoms free. Forms were relaxed from many starts and joined by climbing-image elastic bands, in r²SCAN at 420 eV, in 84 sites with one mean-value k-point. The search then went on from its low forms and hops in 252 sites with one mean-value k-point. In all it took 132 relaxations and 114 bands in r²SCAN. r²SCAN's barrier is from single points on the deciding structures, at 520 eV with 2×2×2 k-points. HSE06's adds to each of those the change from r²SCAN to HSE06 in the 84-site cell, where both relaxed the forms and the bands. HSE06 had no search of its own. The barrier has no spin polarisation. Single points at 420 eV, with the searches' k-points, then tested the lowest form and the highest saddle against r²SCAN's triplet and, if that lay under 2.5 eV above, against a start with opposite spins. Warnings about magnetism can come from those. A charged cell has a uniform background, and no correction, which would nearly cancel in a barrier. There is no zero-point, thermal, spin–orbit or added dispersion term.", "known_errors": "Against measured barriers of interstitials, r²SCAN missed 13 in covalent semiconductors, mostly silicon, by 0.11 eV on average (at worst 0.75 too low); 5 of H, Li and He in TiO₂, SnO₂ and In₂O₃ by 0.42 eV on average (at worst 1.15 too low); and 10 loosely measured ones, most in nitrides, by 0.43 eV on average (at worst 1.15 too low). HSE06 did about as well. None was of a halogen or in HfO₂, ZrO₂ or Al₂O₃, and a measured barrier can include trapping or be along a harder direction. The search can miss a lower form or path. A second one, with other random starts and twice the effort, moved 3 of 97 barriers by over 0.1 eV. VASP, on the same structures, came within 0.02 eV of 18 r²SCAN barriers of closed-shell defects in hosts with a gap, on average, and 0.11 at worst.", "migration_barrier_eV": {"r2SCAN": 0.38, "HSE06": 0.37}, "r2SCAN_barrier_is_for_travel": "along [0 1 0]", "directions": {"about": "These are r²SCAN's as relaxed, and those by extent count from form A. Directions and planes are in the conventional cell, and stand for their equivalents, which together may span more dimensions than one path does. All but the lowest had a lighter search, and so are upper bounds.", "r2SCAN_barriers_by_extent_of_travel_eV": {"along [0 1 0]": 0.38, "within the (0 0 1) plane": 0.54, "in all three dimensions": 3.19}}, "path": {"about": "Structures and energies here are r²SCAN's as relaxed, before the final single points, and energies count from form A. A letter stands for all of a form's copies by symmetry, and a hop may be taken either way. Up to five of the lowest forms are listed, with those on the path. Other atoms than those named may lie well off their sites.", "forms": {"A": {"r2SCAN_energy_eV": 0.0, "is": "Ag between the sites. Nearest to the guest are 4 O at 2.17 to 2.27 Å, 1 In at 2.44 Å and 2 Zn at 2.68 Å."}, "B": {"r2SCAN_energy_eV": 0.06, "is": "Ag between the sites. Nearest to the guest are 3 O at 2.06 to 2.28 Å, 1 In at 2.51 Å and 1 Zn at 2.55 Å."}, "C": {"r2SCAN_energy_eV": 0.18, "is": "Ag 0.5 Å from a site of Zn, with a displaced Zn atom 2.7 Å from it. Nearest to the guest are 2 O at 2.11 to 2.12 Å and 2 O at 2.39 to 2.54 Å."}, "D": {"r2SCAN_energy_eV": 0.26, "is": "Ag between the sites. Nearest to the guest are 4 O at 2.12 to 2.22 Å and 1 In at 2.43 Å."}, "E": {"r2SCAN_energy_eV": 0.29, "is": "Ag between the sites. Nearest to the guest are 3 O at 2.19 to 2.26 Å, 2 Zn at 2.44 Å, 3 O at 2.46 to 2.48 Å and 1 Ga at 2.53 Å."}}, "hops": [{"hop": 1, "between": ["B", "A"], "largest_moves": "Ag by 2.6 Å and In by 1.1 Å", "r2SCAN_energies_along_it_eV": [0.06, 0.14, 0.36, 0.38, 0.32, 0.16, 0.06, 0.05, 0.0], "is_the_highest": true}, {"hop": 2, "between": ["B", "A"], "largest_moves": "Ag by 0.9 Å", "r2SCAN_energies_along_it_eV": [0.06, 0.06, 0.06, 0.02, 0.0]}], "a_sequence_of_hops_that_repeats": [1, 2], "at_the_highest_saddle": "Nearest to the guest are 3 O at 2.14 to 2.24 Å, 1 Zn at 2.44 Å, 3 O at 2.47 to 2.67 Å and 2 Ga at 2.59 Å."}, "r2SCAN_as_relaxed_by_sites_in_the_supercell_eV": {"84": 0.34, "252": 0.38, "84, for the larger cell's form and saddle": 0.38}, "structures": {"about": "The cells are the host's r²SCAN ones. The atoms are those within 4.5 Å of the guest, in Å from it, as r²SCAN relaxed them. The saddle needn't lie beside the lowest form.", "space_group": "P2/m (10)", "conventional_cell_ang": [[5.758, 0.0, 0.0], [0.0, 3.296, 0.0], [-2.003, 0.0, 8.598]], "supercell_ang": [[7.76, 9.887, -8.598], [7.76, -9.887, -8.598], [-9.513, 9.887, -8.598]], "lowest_form": ["Ag 0.00 0.00 0.00", "O -0.99 -1.92 0.20", "O -0.99 1.92 0.21", "O 0.26 0.00 -2.19", "O 2.26 0.00 0.09", "In 0.11 0.00 2.43", "Zn -0.87 1.77 -1.82", "Zn -0.87 -1.77 -1.82", "Ga 2.17 0.00 -1.88", "O -1.97 0.00 2.55", "O 1.16 -1.78 2.44", "O 1.16 1.78 2.44", "In -2.78 -1.67 1.30", "In -2.78 1.67 1.30", "In 0.12 -3.33 1.32", "In 0.12 3.33 1.32", "In 3.01 -1.65 1.29", "In 3.01 1.65 1.29", "O -3.69 0.00 0.19", "O -2.83 1.65 -1.98", "O -2.84 -1.65 -1.98", "O 2.05 -3.29 0.19", "O 2.05 3.29 0.19", "O 0.23 -3.35 -2.09", "O 0.23 3.35 -2.09", "O 3.01 -1.69 -2.00", "O 3.01 1.69 -2.00", "Ga -3.73 0.00 -1.76", "Ga 0.22 0.00 -4.21", "Ga 2.07 -3.31 -1.76", "Ga 2.07 3.31 -1.76", "O -0.72 -1.67 -4.00", "O -0.72 1.67 -4.00", "O 2.10 0.00 -3.94", "O -1.81 -3.28 2.49", "O -1.81 3.28 2.49"], "highest_saddle": ["Ag 0.00 0.00 0.00", "O 1.98 0.00 -0.83", "O -1.35 -1.72 -0.51", "O -1.35 1.72 -0.51", "Zn 1.90 0.00 1.53", "O 0.70 -1.66 1.69", "O 0.70 1.66 1.69", "Ga -1.23 -1.73 1.49", "Ga -1.23 1.73 1.49", "O -2.09 0.00 1.66", "O -0.18 0.00 -2.72", "In 0.94 -1.69 -1.97", "In 0.94 1.69 -1.97", "In -2.17 0.00 -1.80", "O 1.79 -3.25 -0.75", "O 1.79 3.25 -0.75", "Zn 1.74 -3.28 1.23", "Zn 1.74 3.28 1.23", "O 1.67 0.00 3.62", "O -1.13 -1.68 3.53", "O -1.13 1.68 3.53", "O -4.02 0.00 -0.72", "O 3.80 0.00 1.53", "In 3.82 0.00 -1.78", "Zn -4.04 0.00 1.25", "Ga 0.73 -1.67 3.84", "Ga 0.73 1.67 3.84", "In -2.09 -3.31 -1.72", "In -2.09 3.31 -1.72", "O -2.10 -3.38 1.62", "O -0.19 -3.29 -2.75", "O -2.10 3.38 1.62", "O -0.18 3.30 -2.75", "O 2.86 -1.66 -2.92", "O 2.86 1.66 -2.92", "Zn -2.16 0.00 3.90"]}, "warnings_in_any_run_including_those_set_aside": {"cutoff_below_recommended": "The cutoff of 420 eV is below the recommended 500 eV.", "lost_moment": "An atom or the cell lost its initial magnetic moment.", "changed_orbitals": "An atom's p, d or f electrons moved to other orbitals or atoms between two SCF runs.", "neb_end_point": "The last end point is at least 0.036 eV higher than another geometry on the same side of the energy maximum, so the barrier from this end point is underestimated.", "barrier_in_doubt": "The path is highest at an end point, so it has no barrier, to the accuracy of force_tolerance.", "no_starting_moments": "The calculation may have missed a lower-energy magnetic state."}, "run_times": ["a first look at one charge, with several r²SCAN relaxations side by side, in our DFT code (85 atoms): 316 s on 16 vCPUs (AMD EPYC).", "a stretch of the search, which is many r²SCAN relaxations and elastic bands, in our DFT code, 5 runs (85 to 253 atoms): 1,104 to 6,698 s each on 16 vCPUs (AMD EPYC).", "r²SCAN single point, in our DFT code, 2 runs (85 atoms): 17 to 18 s each on 16 vCPUs (AMD EPYC).", "r²SCAN single point, at the higher cutoff and on the finer mesh, in our DFT code, 6 runs (253 atoms): 308 to 405 s each on 16 vCPUs (AMD EPYC).", "relaxations in r²SCAN and then in HSE06, in our DFT code, 3 runs (85 atoms): 69 to 101 s each on 16 vCPUs (AMD EPYC).", "elastic bands in r²SCAN and then in HSE06, with their ends' relaxations, in our DFT code, 3 runs (85 atoms): 328 to 582 s each on 16 vCPUs (AMD EPYC).", "HSE06 single point, in our DFT code (85 atoms): 79 s on 16 vCPUs (AMD EPYC).", "r²SCAN single points that test a closed shell against spin-polarised states, in our DFT code (253 atoms): 693 s on 16 vCPUs (AMD EPYC).", "r²SCAN and HSE06 single points that test a closed shell against spin-polarised states, in our DFT code, 2 runs (85 atoms): 223 to 369 s each on 16 vCPUs (AMD EPYC)."]}